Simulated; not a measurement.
{"formula": "LaZrZn4", "space_group": "P6/mmm", "property": "Bader charges", "method": {"name": "r²SCAN, with Bader's analysis of the density", "program": "our DFT code", "known_error": "In our tests on over 100 crystals, our DFT code's and VASP's mean charges of an element differed by 0.01 e in the median, and by about 0.3 e at most, in perchlorates, where our DFT code's match a calculation with all the electrons."}, "notes": ["A Bader charge is not an oxidation state: in a salt it's usually smaller, and in an alloy it also counts how the atoms share the space.", "Our own script averages the atoms' charges, and gives any maximum of the density on a bond between two like atoms of a non-metal or metalloid to those atoms.", "Electrons between the atoms, as in an electride, count as an atom's unless the density has a maximum there."], "caution": "The crystal's structure or ground state is in some doubt; see the notes after the results.", "structure": {"cell": {"a": 4.352, "c": 7.372}, "sites": [["La", "1a", 0, 0, 0], ["Zr", "1b", 0, 0, 0.5], ["Zn", "4h", "1/3", "2/3", 0.3049]], "relaxed_in": "r²SCAN", "starting_structure": "a calculated one from the Alexandria database"}, "values": {"mean_charges_e": {"La": 1.45, "Zr": 1.39, "Zn": -0.71}, "mean_basin_volumes_Å3": {"La": 25.4, "Zr": 15.7, "Zn": 20.0}}, "ground_state": {"method": "r²SCAN", "program": "our DFT code", "energy_above_hull_meV_per_atom": 6, "magnetic_order": "antiferromagnetic", "kind_of_order_is_decided_in_this_method": false}, "notes_on_the_results": {"notes": ["The remaining notes are on the crystal's structure and ground state.", "The magnetic order is undecided, since the lowest states are too close to rank with confidence. DFT often gives a metal weak moments that the real one lacks, so this one's may not be real."]}, "run_times": {"this_property": ["Our DFT code, r²SCAN single point with Bader charges (12 atoms, 576 k-points, spin-polarised): 29 s on 16 vCPUs (AMD EPYC)."]}}